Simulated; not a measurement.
{"formula": "Pt5CdGe", "space_group": "P4/mmm", "property": "plasma frequency and Fermi velocity", "method": {"name": "r²SCAN", "program": "The DFT code and BoltzTraP2 26.3.1", "known_error": "In our tests on 28 metals, its plasma frequencies missed the measured ones by 13% in the median and were mostly too high, most of all in the magnets Fe and FeSn, at 1.7 and 2.6 times the measured."}, "notes": ["BoltzTraP2 interpolated the bands from 1092 irreducible k-points. The sums over the Fermi surface are at 300 K, without spin–orbit coupling. The plasma frequency is Drude's, unscreened. All electrons are taken to have one mean free path λ, which isn't calculated. Correlations that make electrons heavier are left out."], "structure": {"cell": {"a": 3.965, "c": 7.269}, "sites": [["Pt", "1a", 0, 0, 0], ["Pt", "4i", 0, 0.5, 0.2866], ["Cd", "1c", 0.5, 0.5, 0], ["Ge", "1b", 0, 0, 0.5]], "relaxed_in": "r²SCAN", "starting_structure": "a calculated one, made by putting other elements into a structure from the Materials Project or the Crystallography Open Database and relaxing it with the learned potential PET-OMat"}, "values": {"plasma_frequency_eV": 5.34, "rms_fermi_velocity_1e5_m_per_s": 5.25, "resistivity_times_mean_free_path_1e-16_ohm_m2": 10.4, "lowest_plasma_frequency_eV": 5.01, "highest_plasma_frequency_eV": 5.5, "resistivity_times_mean_free_path_along_best_axis_1e-16_ohm_m2": 10.3, "resistivity_times_mean_free_path_along_worst_axis_1e-16_ohm_m2": 10.4}, "ground_state": {"method": "r²SCAN", "program": "dft", "energy_above_hull_meV_per_atom": 8, "magnetic_order": "none"}, "notes_on_the_results": {"notes": ["The plasma frequency is 5.50 eV in the ab plane and 5.01 along c, with a root mean square of 5.34. On their own k-mesh, these sums have 0.65 states per eV and atom at the Fermi level.", "The resistivity times λ is 10.4 × 10⁻¹⁶ Ω m² in the ab plane and 10.3 along c, with a harmonic mean of 10.4."]}, "run_times": {"this_property": ["r²SCAN single point with band energies, 2 runs (7 atoms, 384 k-points): 21 s (bands at 175 k-points) and 23 s (bands at 75 k-points) on 4 vCPUs (Intel Xeon).", "r²SCAN single point with band energies, 5 runs (7 atoms, 384 k-points): from 10 s (bands at 440 k-points) to 27 s (bands at 1,092 k-points) on 16 vCPUs (Intel Xeon), summing to 87 s.", "BoltzTraP2, band interpolation and Boltzmann transport, 4 runs (7 atoms, 6 bands): from 8 s (175 irreducible k-points) to 20 s (1,092 irreducible k-points) on 4 vCPUs (AMD EPYC), summing to 48 s.", "Together these used 29 vCPU-minutes."]}}